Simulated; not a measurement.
{"formula": "Sr2GaUO6", "space_group": "P2_1/c", "property": "relaxed structure and formation energy", "method": {"name": "r²SCAN+U (U = 1 eV on uranium)", "program": "dft", "known_error": "On oxides and halides of Ce and uranium in our tests, it missed measured formation enthalpies by 0.04 eV per atom on average."}, "notes": ["A learned potential took the relaxation's first steps, and DFT finished it. No distortion of lower symmetry was looked for, except any that an order of spins or orbitals brings, so the crystal may be unstable against one.", "The values with spin–orbit coupling rest on a further run, with no atom moved and the spins started along c. All the others leave it out.", "The hull is built from a list of measured and predicted phases of these elements, in the same method. Most of those were relaxed by a learned potential and then loosely by DFT, which in a few left the potential's cell as it was.", "The energies of the metals with a U, and of O₂, F₂ and Cl₂, each have a shift that is fitted to measured formation enthalpies.", "A label such as O1 counts that element's sites, in the structure's order.", "Through its 9 O, Sr shares faces with 1 Ga and 1 U, edges with 6 Sr, 3 Ga and 3 U, and corners with 6 Sr. Through its 6 O, Ga shares faces with 2 Sr, edges with 6 Sr, and corners with 6 U. Through its 6 O, U shares faces with 2 Sr, edges with 6 Sr, and corners with 6 Ga.", "Our list of phases has no other structure of this formula, so none was compared.", "The moments on uranium are the spins alone, without the orbital moment, which opposes the spin and is usually as large or larger. The real moments on uranium, and their order, may be quite different, or they may vanish.", "Uranium has no stable isotope, so this crystal is radioactive.", "The formation energy isn't corrected for spin–orbit coupling.", "In our tests on UO₂, CeO₂ and CeF₃, the gap in r²SCAN+U was about 1 to 3 eV too narrow (against the measured gaps in Chen and Kaltsoyannis, J. Phys. Chem. C 126, 11426, 2022; Lukens et al., Chemical Science, 2023; and Itoh et al., Journal of Luminescence, 2009).", "With spin–orbit coupling a gap in r²SCAN+U is usually too narrow, so it needn't be nearer the real one than the gap without.", "r²SCAN+U can choose the wrong magnetic order, or give one to a crystal that really has none."], "caution": "Some of these results are doubtful; see the notes after them.", "structure": {"cell": {"a": 5.77, "b": 5.77, "c": 9.958, "beta": 125.14}, "sites": [["Sr", "4e", 0.2427, 0.0245, 0.7486], ["Ga", "2a", 0, 0, 0], ["U", "2d", 0.5, 0, 0.5], ["O", "4e", 0.1774, 0.2287, 0.4659], ["O", "4e", 0.2353, 0.7129, 0.4654], ["O", "4e", 0.3067, 0.0118, 0.2413]], "relaxed_in": "r²SCAN+U (U = 1 eV on uranium)", "before_relaxation": {"source": "a calculated one from the Alexandria database", "space_group": "P2_1/c", "cell": {"a": 5.812, "b": 5.829, "c": 10.048, "beta": 125.12}, "sites": [["Sr", "4e", 0.2428, 0.0264, 0.7488], ["Ga", "2a", 0, 0, 0], ["U", "2d", 0.5, 0, 0.5], ["O", "4e", 0.1773, 0.2259, 0.4657], ["O", "4e", 0.2384, 0.7128, 0.4653], ["O", "4e", 0.3085, 0.0133, 0.2428]]}}, "values": {"formation_energy_eV_per_atom": -3.148, "energy_above_hull_meV_per_atom": 9, "band_gap_eV": 2.71, "gap_is_direct": true, "least_direct_gap_eV": 2.71, "density_g_per_cm3": 7.09, "volume_Å3_per_atom": 13.55, "magnetic_order": "antiferromagnetic", "kind_of_order_is_decided_in_this_method": true, "net_moment_μB_per_formula_unit": 0.0, "band_gap_with_spin_orbit_eV": 2.49, "dimensions_of_bonding": 3, "is_polar": false, "nearest_neighbours_Å": {"Ga–O": 2.0, "U–O": 2.14, "Sr–O": 2.55}, "neighbours": {"Sr": "9 O at 2.55 to 3.12 Å [2 more O at 3.24 to 3.32 Å]", "Ga": "6 O at 2.00 Å [GaO₆ octahedron]", "U": "6 O at 2.14 Å [UO₆ octahedron]", "O1": "1 Ga at 2.00 Å, 1 U at 2.14 Å and 3 Sr (1 at 2.57, 1 at 2.79 and 1 at 2.87 Å)", "O2": "1 Ga at 2.00 Å, 1 U at 2.14 Å and 3 Sr (1 at 2.58, 1 at 2.77 and 1 at 2.91 Å)", "O3": "1 Ga at 2.00 Å, 1 U at 2.14 Å and 3 Sr (1 at 2.55, 1 at 2.71 and 1 at 3.12 Å)"}, "shortest_distances_of_other_pairs_Å": {"Sr–Ga": 3.41, "Sr–U": 3.42}, "lowest_mixture_of_other_formulas": [{"formula": "Sr5U5O18", "space_group": "P-1", "share_of_atoms": 0.4, "formation_energy_eV_per_atom": -3.539, "structure_is_from": "the Materials Project"}, {"formula": "Sr3Ga4O9", "space_group": "P-1", "share_of_atoms": 0.381, "formation_energy_eV_per_atom": -2.631, "structure_is_from": "the Materials Project"}, {"formula": "Sr4U2O9", "space_group": "P2_1/c", "share_of_atoms": 0.214, "formation_energy_eV_per_atom": -3.45, "structure_is_from": "the Materials Project"}, {"formula": "Ga", "share_of_atoms": 0.005}], "energy_above_that_mixture_meV_per_atom": 9}, "notes_on_the_results": {"notes": ["The lowest orders that were compared lie within 1 meV per magnetic atom of each other, so in this method the crystal would order only below about 10 K, if at all, unless other pairs of spins couple more strongly.", "The formation energy is relative to fcc Sr (ferromagnetic in r²SCAN, unlike the real metal; the moments lower that metal by about 8 meV per Sr atom), α-Ga, uranium's fitted energy and O₂'s fitted energy.", "Occupations of the f shells' natural orbitals, out of 1 for each spin, with U = 1 eV on uranium: U, majority 1.00, 0.23, 0.22 × 2, 0.09 × 3 and minority 0.18 × 2, 0.17, 0.09 × 3, 0.00. These 5f orbitals are found without spin–orbit coupling, which would mix them, so the real states are combinations of them.", "The electrons with a U may settle in several states, and this is the lowest that a search found in this cell.", "The band gap is direct, at the zone-boundary point k = (0, 0.5, 0.5). The valence bands are as high at the zone-boundary point k = (0, 0.5, 0), to within 0.01 eV. Here k is in the reciprocal axes of the conventional cell."]}, "run_times": {"relaxation_and_ground_state": ["The learned potential PET-OMat, first guess at the structure, which DFT may not use (20 atoms): 9 s on 4 vCPUs (AMD EPYC).", "r²SCAN+U single point, 8 runs (20 atoms): from 13 s (36 k-points, light settings) to 39 s (36 k-points, spin-polarised) on 4 vCPUs (AMD EPYC), summing to 3.7 min.", "r²SCAN+U single point, 9 runs (spin-polarised): from 10 s (20 atoms, 36 k-points, light settings) to 63 s (20 atoms, 150 k-points) on 16 vCPUs, summing to 4.6 min.", "r²SCAN+U search for the lowest filling of the orbitals, 2 runs (20 atoms, 8 k-points, spin-polarised, light settings): 17 to 96 s each on 4 vCPUs (AMD EPYC).", "r²SCAN+U relaxation (20 atoms, 36 k-points, spin-polarised, 7 steps): 88 s on 16 vCPUs (AMD EPYC).", "r²SCAN+U single point with band energies, 4 runs (20 atoms, spin-polarised): from 16 s (24 k-points, bands at 13 k-points) to 81 s (150 k-points, bands at 147 k-points) on 16 vCPUs (AMD EPYC), summing to 3.6 min.", "r²SCAN+U+SOC single point with band energies, 2 runs (20 atoms, 24 k-points): 74 s (bands at 13 k-points) and 8.8 min (with a search for the band edges over many further k-points) on 16 vCPUs (AMD EPYC).", "Together these used 5.6 vCPU-hours."]}}